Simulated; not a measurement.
{"formula": "EuNiO3", "space_group": "Pnma", "property": "Mössbauer parameters", "of": {"nucleus": "151Eu"}, "method": {"name": "r²SCAN", "program": "dft", "known_error": "In our tests its isomer shifts missed 26 measured ones by 1.3 mm/s on average, of a range of 14."}, "notes": ["The parameters are for atoms at rest. Velocities are for the γ ray of 21.54 keV. They are calculated without the U, on the structure and in the magnetic order that r²SCAN+U gave. The coupling is eQVzz, for the ground level's tabulated quadrupole moment Q of +903 mb (Stone, IAEA, INDC(NDS)-0833, 2021).", "The isomer shift is against EuF₃, from the density at the nucleus by a straight line that is fitted to the measured shifts of 26 sites. It spreads the shifts of Eu(II) about half as widely again as they are measured. For Eu(III) it has held only in oxides and a fluoride. Beside Cl and Br, r²SCAN left that ion partly divalent, and its shift 4 mm/s too low. We haven't compared this nucleus's calculated couplings with measured ones.", "Spin–orbit coupling is left out, which can move the gradients at and beside Eu. In our tests it moved some heavy elements' by next to nothing, and Bi's in Bi₂Se₃ by over half.", "The gradients are those of the magnetic state, whose order, uneven filling of the orbitals or slight distortion can give a site a gradient or an asymmetry that the structure's symmetry forbids.", "In a metal, Eu that is really trivalent or of intermediate valence can come out too nearly divalent, with a shift that is several mm/s too low.", "The remaining notes are on the crystal's structure and ground state.", "r²SCAN can make the volume of a compound of divalent Eu 5% too small. It also binds trivalent Eu too weakly, by about 0.6 eV for each Eu atom beyond its usual error, in our test against measurement.", "r²SCAN+U can choose the wrong magnetic order, or give one to a crystal that really has none."], "caution": "The crystal's structure or ground state is in some doubt; see the notes after the results.", "structure": {"cell": {"a": 5.372, "b": 7.586, "c": 5.332}, "sites": [["Eu", "4c", 0.0433, 0.25, 0.4946], ["Ni", "4a", 0, 0, 0], ["O", "4c", 0.4876, 0.25, 0.5744], ["O", "8d", 0.2001, 0.537, 0.7007]], "relaxed_in": "r²SCAN+U (U = 2.4 eV on Ni)", "starting_structure": "a calculated one from the Materials Project"}, "values": {"sites": {"Eu": {"isomer_shift_mm_per_s": -0.2, "quadrupole_coupling_mm_per_s": null}}}, "ground_state": {"method": "r²SCAN+U", "program": "dft", "energy_above_hull_meV_per_atom": 0, "magnetic_order": "ferromagnetic"}, "notes_on_the_results": {"notes": ["At Eu the calculation gives a quadrupole coupling eQVzz of −16.89 mm/s, from Vzz = −13.4 at 51° to its shortest bond (to O) and η = 0.67, with Vzz in 10²¹ V/m².", "No quadrupole coupling is given as a value, since the f shell isn't half full, and this calculation can't be relied on for which of its orbitals are filled.", "No hyperfine field is given, since in our tests at Eu and Gd its contact part was 3 to 8 times the whole measured field.", "The remaining notes are on the crystal's structure and ground state.", "Learned potentials relaxed some other structures of this formula and put them higher, and DFT didn't calculate them, so one may still be lower.", "Its Eu has a moment of about 6 μB, which marks it as trivalent, or nearly so. The real trivalent ion has no moment in its ground state, since its orbital moment, which is left out here, cancels its spin. r²SCAN+U also puts its one empty majority-spin 4f level at or just above the Fermi level, which closes any real gap or makes it far too narrow.", "The electrons with a U may settle in several states, and this is the lowest that a search found in this cell.", "r²SCAN puts europium's filled 4f states too high, which often closes a gap, and then makes its magnetic order unreliable. In that functional the crystal's electrons nearly fill whole bands, so the real one may well be a semiconductor."]}, "run_times": {"this_property": ["r²SCAN single point (20 atoms, 36 k-points, spin-polarised): 48 s on 4 vCPUs (AMD EPYC).", "r²SCAN single point (20 atoms, 392 k-points, spin-polarised): 82 s on 16 vCPUs (AMD EPYC).", "r²SCAN single point with electric field gradients, 2 runs (20 atoms, spin-polarised): 80 s (392 k-points) and 2.9 min (840 k-points) on 16 vCPUs (AMD EPYC).", "Together these used 93 vCPU-minutes."]}}